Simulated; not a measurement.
{"formula": "C9H7AgBF4N7", "space_group": "P2_1/m", "property": "surface energy and band edges", "of": {"face": "(0 0 1)", "termination": "2 F, with B at 0.82 Å beneath it as cut"}, "method": {"name": "r²SCAN+rVV10 on a slab, with HSE06 for the band edges that are marked so", "program": "dft", "known_error": "In our tests on ten faces, ionisation energies were on average 0.4 eV off in HSE06 and 0.8 in r²SCAN, and up to 1.1 and 1.7 too low (MgO), and seven faces' affinities 0.3 and 0.4 eV off on average, and up to 0.9 and 1.2; the surface energy is untested."}, "notes": ["Layers, chains or molecules can stay where the learned potential left them, with forces under the limit, so the outer atoms' moves are unsure.", "The cut isn't flat, but goes round some atoms.", "The cut breaks no bond between nearest neighbours.", "The slab is bare and stoichiometric. A learned potential (PET-OMat) chose its cut and starting positions, from which r²SCAN+rVV10 relaxed it, with its middle held. A reconstruction may have been missed.", "The remaining notes are on the crystal's structure and ground state.", "r²SCAN+rVV10 puts Cu's and Ag's filled d levels too high, so such a compound's gap is typically 0.6 to 1.1 eV too narrow, and can close."], "structure": {"cell": {"a": 5.572, "b": 14.155, "c": 7.602, "beta": 92.92}, "sites": [["Ag", "2a", 0, 0, 0], ["B", "2e", 0.0495, 0.25, 0.4301], ["C", "2e", 0.0365, 0.25, 0.9752], ["C", "4f", 0.3313, 0.1717, 0.8508], ["C", "4f", 0.3304, 0.0181, 0.3132], ["C", "4f", 0.3587, 0.5768, 0.2865], ["C", "4f", 0.4673, 0.5608, 0.759], ["N", "2e", 0.4478, 0.25, 0.8111], ["N", "4f", 0.1274, 0.1667, 0.9343], ["N", "4f", 0.3255, 0.0028, 0.8278], ["N", "4f", 0.4339, 0.0875, 0.7999], ["H", "2e", 0.8749, 0.25, 0.0483], ["H", "4f", 0.1907, 0.0529, 0.3819], ["H", "4f", 0.2542, 0.6366, 0.3246], ["H", "4f", 0.4184, 0.6346, 0.7592], ["F", "2e", 0.2371, 0.25, 0.3154], ["F", "2e", 0.8272, 0.25, 0.3342], ["F", "4f", 0.0639, 0.1692, 0.5377]], "relaxed_in": "r²SCAN+rVV10", "starting_structure": "a measured one from the Crystallography Open Database", "slab": {"atoms": 174, "thickness_A": 22.8, "surface_cell": {"a": 5.57, "b": 14.15, "gamma": 90.0}}}, "values": {"surface_energy_J_per_m2": 0.22, "ionisation_energy_eV": 6.3, "electron_affinity_eV": 4.35, "ionisation_energy_hse06_eV": 7.18, "electron_affinity_hse06_eV": 4.0, "gap_at_face_eV": 1.95, "tensile_surface_stress_averaged_over_directions_N_per_m": 0.0, "outer_atoms_move_out_from_slab_middle_A": {"F": -0.28}}, "ground_state": {"method": "r²SCAN+rVV10", "program": "dft", "energy_above_hull_meV_per_atom": 246, "magnetic_order": "none"}, "run_times": {"this_property": ["The learned potential PET-OMat, first guess at the structure, which DFT may not use (58 atoms): 29 s on 4 vCPUs (AMD EPYC).", "The learned potential PET-OMat, screening and relaxations of candidate slabs, 5 runs: from 9 s (at most 128 atoms) to 13 min (at most 200 atoms, 9 faces) on 16 vCPUs, summing to 38 min.", "r²SCAN+rVV10 relaxation in a fixed cell, 6 runs (cell with vacuum): from 75 s (174 atoms, 4 k-points, 10 steps) to 14 min (232 atoms, 6 k-points, 19 steps) on 16 vCPUs, summing to 30 min.", "r²SCAN+rVV10 single point, 12 runs: from 21 s (58 atoms, 30 k-points) to 2.7 min (290 atoms, 6 k-points, cell with vacuum) on 16 vCPUs (Intel Xeon), summing to 14 min.", "r²SCAN+rVV10 single point with band energies, 5 runs: from 15 s (58 atoms, 16 k-points, bands at 1 k-point) to 6.1 min (290 atoms, 6 k-points, bands at 12 k-points, cell with vacuum) on 16 vCPUs (Intel Xeon), summing to 13 min.", "HSE06 single point (58 atoms, 16 k-points): 31 s on 32 vCPUs (Intel Xeon).", "HSE06 single point, 3 runs (cell with vacuum): from 1.9 min (116 atoms, 3 k-points) to 3.9 min (174 atoms, 2 k-points) on 16 vCPUs (Intel Xeon), summing to 9.7 min.", "Together these used 28 vCPU-hours.", "These runs were for 3 cuts of its faces together."]}}